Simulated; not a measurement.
{"formula": "NbTe2", "space_group": "P6_3/mmc", "property": "one free layer's structure and bands, and the energy to peel it off the crystal", "of": {"layer": "kind 2 of 2"}, "method": {"name": "r²SCAN+rVV10, with HSE06 for the gap that is marked so", "program": "dft", "known_error": "Layers with moments or a Hubbard U are all but untested against measurement, and in our tests of r²SCAN+rVV10 on others its exfoliation energies lay within the wide scatter of measurements for three crystals and 35% under the one measurement for a fourth, the gaps of 11 monolayers were on average a fifth narrower than tunnelling spectra give on a substrate (which itself narrows them), and the ionisation energies of three dichalcogenides were within 0.15 eV of the usual values on a substrate, so that with the narrow gaps their affinities came out 0.4 to 0.6 eV too large, while wide-gap BN's ionisation energy was 1.5 eV too small. Those tests were all without HSE06."}, "notes": ["The layer's other figures leave out spin–orbit coupling.", "The free layer keeps the order of spins that it has within the crystal, though the crystal as a whole is antiferromagnetic, and no other was tried.", "The crystal has layers of more than one kind, which stay unlike when they are free, so the energies and the spacing are their means.", "The shortest contact between the crystal's layers is Te–Te.", "The layer was relaxed with about 14 Å of vacuum between its images, keeping its symmetry, and wasn't tested for distortions or unstable vibrations. Its cell is converged to about 0.3% by its stress, with any steps made between relaxations in fixed cells.", "The space group and the ground state are the bulk crystal's, as are the sizes of the errors in the later notes, though their warnings about the method hold for the layer too.", "The remaining notes are on the crystal's structure and ground state.", "r²SCAN+rVV10 can give a metal moments that are too large, or that the real one lacks, and can choose the wrong order."], "caution": "Some of these results are doubtful; see the notes after them.", "values": {"exfoliation_energy_meV_per_Å2": 23.6, "exfoliation_energy_meV_per_atom": 94, "layer_band_gap_eV": 0.09, "layer_gap_is_direct": false, "layer_least_direct_gap_within_one_spin_eV": 0.69, "layer_valence_top_at": "K", "layer_conduction_bottom_at": "a point 0.8 of the way from Γ to M", "layer_band_gap_hse06_eV": 0.41, "layer_band_gap_with_spin_orbit_eV": 0.0, "layer_ionisation_energy_eV": 5.18, "layer_electron_affinity_eV": 5.1, "layer_magnetic_order": "ferromagnetic", "layer_net_moment_μB_per_formula_unit": 1.0, "layer_thickness_between_outermost_nuclei_Å": 3.66, "layer_strain_when_freed_percent": 0.0, "layer_spacing_in_the_crystal_Å": 6.89, "shortest_contact_between_layers_Å": 3.9}, "structure": {"free_layer": {"layer_group_in_its_standard_setting": "p-6m2", "cell": {"a": 3.701, "b": 3.701, "gamma": 120.0}, "columns": ["element", "x", "y", "height_Å", "moment_within_its_sphere_μB"], "atoms": [["Nb", 0.6667, 0.3333, 0.0, 0.69], ["Te", 0.0, 0.0, -1.83, -0.02], ["Te", 0.0, 0.0, 1.83, -0.02]], "relaxed_in": "r²SCAN+rVV10"}, "bulk_crystal": {"cell": {"a": 3.701, "c": 27.557}, "sites": [["Nb", "2a", 0, 0, 0], ["Nb", "2b", 0, 0, 0.25], ["Te", "4f", "1/3", "2/3", 0.0657], ["Te", "4f", "1/3", "2/3", 0.6841]], "relaxed_in": "r²SCAN+rVV10", "starting_structure": "a guess, made by putting other elements into another crystal's structure, and relaxing or resizing it with learned potentials"}}, "ground_state": {"method": "r²SCAN+rVV10", "program": "dft", "energy_above_hull_meV_per_atom": 16, "magnetic_order": "antiferromagnetic", "kind_of_order_is_decided_in_this_method": false}, "notes_on_the_results": {"notes": ["The edges of the layer's gap belong to opposite spins.", "Where the edges lie is less sure than the gap, since other valleys may come close.", "In HSE06, by the DFT code, at the same positions and without spin–orbit coupling, the layer's gap is 0.41 eV. The crystal's gap in HSE06 is zero.", "In the DFT code's r²SCAN+rVV10, the layer's gap is none, or under 0.05 eV, with spin–orbit coupling and 0.09 eV without. The run with the coupling was started with the spins along the layer's normal. The coupling may have inverted the bands, which wasn't tested.", "r²SCAN can give a metal moments that the real one lacks, so the layer's may be false, and so may the gap that it has with them.", "The remaining notes are on the crystal's structure and ground state.", "The crystal lies 16 meV per atom above another structure of this formula, a measured one (COD 2310357) in space group C2/m.", "The magnetic order is undecided, since the lowest states are too close to rank with confidence.", "A further run with spin–orbit coupling ended with markedly other moments than the ground state's, which may or may not be the coupling's doing."]}, "run_times": {"this_property": ["r²SCAN+rVV10 single point, 5 runs (12 atoms, 675 k-points, spin-polarised): 47 s to 20 min each on 16 vCPUs (AMD EPYC), summing to 28 min.", "r²SCAN+rVV10 single point, 4 runs (3 atoms, 225 k-points, spin-polarised, cell with vacuum): 11 to 16 s each on 4 vCPUs (AMD EPYC), summing to 56 s.", "r²SCAN+rVV10 relaxation in a fixed cell, 3 runs (3 atoms, 225 k-points, spin-polarised, cell with vacuum, 4 steps): 6 to 7 s each on 16 vCPUs (AMD EPYC), summing to 19 s.", "r²SCAN+rVV10 relaxation in a fixed cell (3 atoms, 225 k-points, spin-polarised, cell with vacuum, 4 steps): 20 s on 4 vCPUs (AMD EPYC).", "r²SCAN+rVV10 single point with band energies, 3 runs (3 atoms, 225 k-points, spin-polarised, cell with vacuum): from 8 s (bands at 115 k-points) to 30 s (bands at 110 k-points) on 16 vCPUs, summing to 48 s.", "r²SCAN+rVV10 single point with band energies, 5 runs (3 atoms, spin-polarised, cell with vacuum): from 13 s (225 k-points, bands at 12 k-points) to 29 s (225 k-points, bands at 60 k-points) on 4 vCPUs (AMD EPYC), summing to 97 s.", "HSE06 single point with band energies, 2 runs (spin-polarised): 50 s (3 atoms, 72 k-points, bands at 2 k-points, cell with vacuum) and 2.7 min (12 atoms, 64 k-points, bands at 6 k-points) on 16 vCPUs.", "HSE06 single point with band energies (12 atoms, 64 k-points, bands at 6 k-points, spin-polarised): 92 s on 32 vCPUs (AMD EPYC).", "PBEsol+U single point, 8 runs (16 k-points, spin-polarised): from 5 s (3 atoms, cell with vacuum) to 46 s (12 atoms) on 4 vCPUs (AMD EPYC), summing to 2.4 min.", "HSE06 single point (3 atoms, 72 k-points, spin-polarised, cell with vacuum): 17 s on 16 vCPUs (AMD EPYC).", "PBEsol+U search for the lowest filling of the orbitals (12 atoms, 16 k-points, spin-polarised, light settings): 2.9 min on 4 vCPUs (AMD EPYC).", "r²SCAN+rVV10+SOC single point with band energies (3 atoms, 162 k-points, bands at 14 k-points, cell with vacuum): 33 s on 4 vCPUs (AMD EPYC).", "Together these used 10 vCPU-hours."]}}